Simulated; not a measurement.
{"formula": "Cs6Dy21S34Cl", "space_group": "C2/m", "property": "refractive index and optical absorption", "method": {"name": "r²SCAN+rVV10 by independent particles, moved to HSE06's gap, without excitons, local fields, phonons or spin–orbit coupling", "program": "our DFT code", "known_error": "We have no test with 4f electrons held in the core, and in our tests on 54 other crystals with direct gaps over 1.2 eV, it missed the refractive index measured below the gap by 3% on average."}, "notes": ["The 4f electrons of Dy are held in the core, so every transition from or to them is missing, and the real crystal can absorb light below these onsets.", "The onsets share the error of HSE06's gap. In our tests on six semiconductors with 4f electrons in the core, HSE06's gap was narrower than the measured one, mostly an edge of absorption, by 0.35 eV on average and by up to 0.6.", "Coordinates of k are in the reciprocal axes of the conventional cell.", "The remaining notes are on the crystal's structure and ground state.", "Dy is calculated as trivalent, with its 4f electrons held in the core, so their moment and levels are left out. Its PAW file is pslibrary's, regenerated with an added f projector that was set by agreement with VASP.", "The gap in r²SCAN+rVV10 is usually too narrow, but the 4f levels that are left out, above all Pr's and Tb's, can really lie inside a wide gap, and make the real one narrower still."], "structure": {"cell": {"a": 17.134, "b": 19.498, "c": 12.983, "beta": 128.68}, "sites": [["Cs", "4i", 0.2686, 0, 0.4154], ["Cs", "8j", 0.0716, 0.3773, 0.7294], ["Dy", "2a", 0, 0, 0], ["Dy", "4g", 0, 0.1986, 0], ["Dy", "4g", 0, 0.4003, 0], ["Dy", "4h", 0, 0.1002, 0.5], ["Dy", "4i", 0.2571, 0, 0.7427], ["Dy", "8j", 0.1278, 0.2005, 0.3766], ["Dy", "8j", 0.1371, 0.1018, 0.8934], ["Dy", "8j", 0.2454, 0.2089, 0.751], ["S", "4i", 0.0739, 0, 0.6924], ["S", "4i", 0.1843, 0, 0.0612], ["S", "4i", 0.442, 0, 0.8197], ["S", "8j", 0.051, 0.1003, 0.1816], ["S", "8j", 0.0607, 0.1938, 0.6889], ["S", "8j", 0.07, 0.2971, 0.1862], ["S", "8j", 0.183, 0.1041, 0.5632], ["S", "8j", 0.1843, 0.1982, 0.0635], ["S", "8j", 0.1886, 0.2987, 0.5578], ["S", "8j", 0.1894, 0.3999, 0.0764], ["Cl", "2d", 0, 0.5, 0.5]], "relaxed_in": "r²SCAN+rVV10", "starting_structure": "a measured one from the Crystallography Open Database"}, "values": {"refractive_index_at_long_wavelengths": 2.27, "electronic_permittivity": 5.13, "refractive_index_at_589_nm": 2.39, "refractive_index_at_589_nm_by_polarisation": {"at 6° from a": 2.39, "along b": 2.39, "nearly perpendicular to the ab plane": 2.4}, "birefringence_at_long_wavelengths": 0.009, "birefringence_at_589_nm": 0.012, "abbe_number": 12, "onset_of_direct_absorption_at_1_per_μm_eV": 3.18, "onset_above_band_gap_eV": 0.43, "onset_of_direct_absorption_at_10_per_μm_eV": 3.61, "direct_absorption_at_589_nm_per_μm": 0, "efficiency_of_an_ideal_solar_cell_0.5_μm_thick_by_direct_absorption_percent": 3.1}, "ground_state": {"method": "r²SCAN+rVV10", "program": "our DFT code", "energy_above_hull_meV_per_atom": 0, "magnetic_order_without_4f_moments": "none"}, "notes_on_the_results": {"notes": ["Every transition is moved up by 0.56 eV, which makes the least direct gap 2.75 eV, as in HSE06. That is also its band gap.", "The transition across r²SCAN+rVV10's least direct gap, at the zone-boundary point k = (0, 1, 0), is forbidden or nearly so: its Kane energy 2|p|²/m is under 0.01 eV. The first transition at that point whose mean Kane energy is 1 eV or more lies 1.05 eV higher.", "Direct absorption that is under 1 per μm, but can still matter in a thick piece, begins at the least direct gap of 2.75 eV.", "Some polarisation reaches 1 per μm at 3.10 eV, and at 3.27 eV all of them do, a spread of 0.17 eV. The first polarisation lies at 10° from c and the last along b, 90° apart.", "Up to 10 eV, the mean ε₂, smoothed by 0.1 eV, has peaks of 5.4 at 4.4 eV and 6.7 at 7.5 eV.", "Sunlight (AM1.5G) offers 3.5 mA/cm² above the band gap of 2.75 eV, of which a film 500 nm thick on a mirror, with no reflection at its front, absorbs 1.4. With only the radiative loss of a perfect absorber with that gap, a film's efficiency would be 3.1%."]}, "run_times": {"this_property": ["Our DFT code, HSE06 single point with band energies (62 atoms, 4 k-points, bands at 5 k-points): 31 min on 32 vCPUs (Intel Xeon).", "Our DFT code, r²SCAN+rVV10 single point with independent-particle optics (62 atoms, 12 k-points, 653 bands, k·p interpolation between the k-points): 2.5 min on 16 vCPUs (AMD EPYC).", "Our DFT code, r²SCAN+rVV10 single point with independent-particle optics (62 atoms, 12 k-points, 1 k-point for the optics, 215 empty bands): 1.8 min on 16 vCPUs (AMD EPYC).", "Together these used 18 vCPU-hours."]}}